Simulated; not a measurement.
{"formula": "Li2ScNpO6", "space_group": "R3", "property": "electric field gradients and quadrupole couplings", "method": {"name": "r²SCAN", "program": "dft", "known_error": "In our tests on 74 crystals, 83 quadrupole couplings of various elements lay typically 10% from the measured ones, and within 25% four times in five, though small ones can be far off."}, "notes": ["The gradients are for atoms at rest. Vzz is the tensor's principal value of largest size. A coupling is the size of eQVzz/h, for the isotope's tabulated quadrupole moment Q (Stone, IAEA, INDC(NDS)-0833, 2021). A site's number counts its element's sites in the structure's order. The gradients are calculated with harder PAW data than usual, which can change the gradients at elements other than Np by about a tenth.", "Spin–orbit coupling is left out, which can move the gradients at and beside Np. In our tests it moved some heavy elements' by next to nothing, and Bi's in Bi₂Se₃ by over half.", "The remaining notes are on the crystal's structure and ground state.", "Where empty 5f levels set the gap, that in r²SCAN can be far narrower than a hybrid functional's, and we haven't tested it against measurement.", "With spin–orbit coupling a gap in r²SCAN is usually too narrow, so it needn't be nearer the real one than the gap without."], "structure": {"cell": {"a": 5.252, "c": 14.225}, "sites": [["Li", "3a", 0, 0, 0], ["Li", "3a", 0, 0, 0.4888], ["Sc", "3a", 0, 0, 0.2108], ["Np", "3a", 0, 0, 0.7072], ["O", "9b", 0.0334, 0.3383, 0.7832], ["O", "9b", 0.0374, 0.6829, 0.288]], "relaxed_in": "r²SCAN", "starting_structure": "a calculated one from the Alexandria database"}, "values": {"sites": {"Li1": {"Vzz_1e21_V_per_m2": 0.086, "asymmetry": 0.0, "isotope": "7Li", "quadrupole_coupling_size_MHz": 0.084, "highest_NQR_line_MHz": 0.042}, "Li2": {"Vzz_1e21_V_per_m2": 0.138, "asymmetry": 0.0, "isotope": "7Li", "quadrupole_coupling_size_MHz": 0.133, "highest_NQR_line_MHz": 0.067}, "Sc": {"Vzz_1e21_V_per_m2": -0.194, "asymmetry": 0.0, "isotope": "45Sc", "quadrupole_coupling_size_MHz": 1.03, "highest_NQR_line_MHz": 0.221}, "Np": {"Vzz_1e21_V_per_m2": -0.93, "asymmetry": 0.0, "Vzz_axis": "along c"}, "O1": {"Vzz_1e21_V_per_m2": 3.56, "asymmetry": 0.17, "isotope": "17O", "quadrupole_coupling_size_MHz": 2.2, "highest_NQR_line_MHz": 0.657}, "O2": {"Vzz_1e21_V_per_m2": 3.53, "asymmetry": 0.07, "isotope": "17O", "quadrupole_coupling_size_MHz": 2.19, "highest_NQR_line_MHz": 0.655}}}, "ground_state": {"method": "r²SCAN", "program": "dft", "energy_above_hull_meV_per_atom": 67, "magnetic_order": "none"}, "run_times": {"this_property": ["r²SCAN single point with electric field gradients (10 atoms, 7×7×7 k-mesh, 800 eV cutoff): 24 s on 4 vCPUs (AMD EPYC)."]}}